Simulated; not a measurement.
{"formula": "LaYAg2Sn2", "space_group": "P3m1", "property": "surface energy and work function", "of": {"face": "(0 0 0 1)", "terminations": ["La, with Sn at 1.78 Å beneath it as cut", "Ag, with Sn at 0.48 Å beneath it as cut"]}, "method": {"name": "r²SCAN on a slab", "program": "dft", "known_error": "In our r²SCAN tests, work functions were 0.2 eV too low on average and up to 0.7 (37 faces of 16 crystals), and five elements' mean surface energies within 21% of measurement; compounds' are untested."}, "notes": ["The surface stress is rough: in our test on one face of a metal, it went from 0.8 to 1.9 N/m with the mesh and the thickness.", "The cut breaks 15.3 La–Ag (3.27 Å), 15.3 La–Sn (3.55 Å), 5.1 Ag–Sn (3.55 Å) and 5.1 La–Y (3.90 Å) bonds per nm², for the two new faces together.", "The slab's two sides differ, so its energy and stress are their means, and any pair of numbers is in the order of the terminations.", "The slab is bare and stoichiometric. A learned potential (PET-OMat) chose its cut and starting positions, from which r²SCAN relaxed it, with its middle held. A reconstruction may have been missed, and no other thickness was tried.", "The values leave out spin–orbit coupling."], "values": {"mean_surface_energy_J_per_m2": 1.21, "work_function_eV": [3.02, 4.93], "mean_tensile_surface_stress_averaged_over_directions_N_per_m": 0.7, "outer_atoms_move_out_from_slab_middle_A": [{"La": -0.08}, {"Ag": -0.33}]}, "structure": {"cell": {"a": 4.753, "c": 7.761}, "sites": [["La", "1a", 0, 0, 0], ["Y", "1a", 0, 0, 0.4971], ["Ag", "1b", "1/3", "2/3", 0.3199], ["Ag", "1c", "2/3", "1/3", 0.7715], ["Sn", "1b", "1/3", "2/3", 0.7092], ["Sn", "1c", "2/3", "1/3", 0.229]], "relaxed_in": "r²SCAN", "starting_structure": "a calculated one from the Open Quantum Materials Database", "slab": {"atoms": 12, "thickness_A": 15.5, "surface_cell": {"a": 4.75, "b": 4.75, "gamma": 120.0}}}, "ground_state": {"method": "r²SCAN", "program": "dft", "energy_above_hull_meV_per_atom": 1, "magnetic_order": "none"}, "notes_on_the_results": {"notes": ["Another cut of this face gives 1.19 J/m², as the mean of its two sides."]}, "run_times": {"this_property": ["The learned potential PET-OMat, first guess at the structure, which DFT may not use (6 atoms): 13 s on 4 vCPUs (AMD EPYC).", "The learned potential PET-OMat, screening and relaxations of candidate slabs, 3 runs (at most 112 atoms): from 28 s (1 face) to 2.9 min (12 faces) on 16 vCPUs, summing to 4.2 min.", "r²SCAN relaxation in a fixed cell, 7 runs (cell with vacuum): from 21 s (12 atoms, 64 k-points, 5 steps) to 3.5 min (30 atoms, 32 k-points, 5 steps) on 16 vCPUs, summing to 12 min.", "r²SCAN single point, 8 runs: from 40 s (12 atoms, 756 k-points) to 2.6 min (60 atoms, 30 k-points, cell with vacuum) on 16 vCPUs, summing to 12 min.", "r²SCAN single point, 4 runs: from 19 s (6 atoms, 1,296 k-points) to 90 s (6 atoms, 1,380 k-points) on 4 vCPUs (AMD EPYC), summing to 3.7 min.", "Together these used 7.8 vCPU-hours.", "These runs were for 7 cuts of its faces together."]}}